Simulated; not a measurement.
{"formula": "BaGeOF4", "space_group": "Pbcm", "property": "point defect", "of": {"defect": "interstitial O"}, "method": {"name": "HSE06 supercell at one k-point, with the atoms held where r²SCAN left them after a search in PBEsol, and corrected for its size", "program": "VASP 6.6.1, with our DFT code for the band gap and the permittivities, and pydefect 0.10.1 for the correction"}, "notes": ["Charges from +2 to −2 were calculated, in a supercell of 112 atoms whose images lie 10.7 Å apart. There, at one mean-value k-point, away from Γ, VASP relaxed 22 defect structures with PBEsol, and then, with r²SCAN, the best at each charge that the defect held. A relaxation stops, often at its first step in the second functional, once it is predicted to gain under 4 meV more in the first or 8 meV in the second, and that gain is counted. One that runs out of steps may have up to 50 meV left. The size correction (after Kumagai and Oba) uses a static permittivity of 8.7 to 11.4 by axis.", "The remaining notes are on the crystal's structure and ground state.", "The gap of a halide in r²SCAN is typically 25 to 35% too narrow, by our tests."], "caution": "Some of these results are doubtful; see the notes after them.", "values": {"host_band_gap_eV": 6.28, "stable_charges": [2, 1, 0, -2], "transition_levels": [{"charges": "+2/+1", "above_valence_band_eV": 0.15, "below_conduction_band_eV": 6.13}, {"charges": "+1/0", "above_valence_band_eV": 1.27, "below_conduction_band_eV": 5.01}, {"charges": "0/-2", "above_valence_band_eV": 3.65, "below_conduction_band_eV": 2.63}]}, "structure": {"cell": {"a": 5.304, "b": 13.34, "c": 5.34}, "sites": [["Ba", "4d", 0.2362, 0.1008, 0.25], ["Ge", "4d", 0.1994, 0.8234, 0.25], ["O", "4c", 0.941, 0.25, 0], ["F", "4d", 0.0809, 0.4093, 0.25], ["F", "4d", 0.4902, 0.2689, 0.25], ["F", "8e", 0.321, 0.5837, 0.517]], "relaxed_in": "r²SCAN", "starting_structure": "a guess, made by putting other elements into another crystal's structure, and relaxing or resizing it with learned potentials"}, "ground_state": {"method": "r²SCAN", "program": "our DFT code", "energy_above_hull_meV_per_atom": 0, "magnetic_order": "none"}, "notes_on_the_results": {"notes": ["VASP then ran HSE06 on five of the defect's structures and on the perfect cell, with the atoms held. Those are the states that were stable in r²SCAN or might become so, and the hybrid hasn't tested any other charge. The valence-band top is the perfect cell's highest level, moved by r²SCAN's step from its k-point to the true top, and the gap of 6.3 eV is HSE06's by our DFT code.", "As the Fermi level rises through the gap, the defect's charge goes from +2 to +1, then 0, then −2. (+2/+1) lies 0.15 eV above the valence-band top and 6.13 eV below the conduction-band bottom. (+1/0) lies 1.27 eV above the valence-band top and 5.01 eV below the conduction-band bottom. (0/−2) lies 3.65 eV above the valence-band top and 2.63 eV below the conduction-band bottom. It takes more than one electron at once (negative U), and there the charge −1 lies 0.35 eV higher.", "Counting from the valence-band top, the study from r²SCAN's energies, in the same gap, has (+2/+1) at 0.10 eV; (+1/0) at 1.30 eV; (0/−2) at 3.48 eV.", "At a charge of −2, it has 1 Ge at 1.76 Å, and one F atom has moved 2.3 Å away from it. At a charge of 0, it has 1 O at 1.42 Å, and one O atom has moved 0.7 Å away from it. At a charge of +1, with one unpaired electron and 94% of the atoms' spin on two O, it has 1 O at 1.32 Å. At a charge of +2, it has 2 O at 1.46 Å.", "At a charge of +1, HSE06 leaves a force of 1.4 eV/Å, net of any in the perfect cell, on an atom, so that state might gain up to some tenths of an eV by relaxing.", "That near the valence-band top, and at so high a charge, (+2/+1) may not lie in the gap at all, given the error of the correction for the cell's size.", "Each charge's spin was chosen at a k-point that splits degenerate levels, and in PBEsol unless another came close there, so a higher one may be the true one. Only its likeliest places were calculated, so a lower one may have been missed. At a charge of −2 it has pushed one F so far that it may have taken that atom's site, and left that atom as the interstitial. The two may then cost less apart. Only the nearest neighbours are listed, so longer bonds may be left out.", "In the study in r²SCAN, the last hole at a charge of +2 is bound hardly more deeply, if at all, than one that traps itself in the perfect crystal, which gains 1.08 eV with its self-interaction avoided. So it may belong or pass to the host, and that charge may not be stable. HSE06 often makes so wide a gap too narrow, by a few tenths of an eV or, in the widest, by over 2 eV, so levels may lie further from one edge or both than is given, and one just inside the true gap may be missed."], "on_the_method": {"known_error": "This sort of defect wasn't checked systematically, but donors' levels deeper than 0.1 eV were 0.3 eV from measured ones on average, and anion vacancies' 0.5 eV."}}, "run_times": {"this_property": ["Our DFT code, r²SCAN single point (28 atoms, 36 k-points): 16 s on 4 vCPUs (AMD EPYC).", "Our DFT code, HSE06 single point with band energies (28 atoms, 18 k-points, bands at 2 k-points): 96 s on 16 vCPUs (Intel Xeon).", "Our DFT code, r²SCAN single point with band energies (28 atoms, 64 k-points, bands at 4 k-points): 31 s on 4 vCPUs (AMD EPYC).", "Our DFT code, r²SCAN DFPT Γ-point phonons, permittivity and Born charges with their ground state (28 atoms, 36 k-points, further k-points of its own for the field's response): 82 s on 16 vCPUs (Intel Xeon).", "pydefect, finite-size charge corrections, 22 runs: 2 to 3 s each on 4 vCPUs, summing to 52 s.", "Its runs, timed or not, include those on the perfect crystal, and the semilocal search for the defect's structures."]}}